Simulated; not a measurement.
{"formula": "Ag3SbSe2S2", "space_group": "C2", "property": "point defect", "of": {"defect": "N on Se's site"}, "method": {"name": "r²SCAN+rVV10 supercell at one k-point, searched from several starting structures in PBEsol, corrected for its size, and set against HSE06's band edges", "program": "VASP 6.6.1, with our DFT code for the band edges and the permittivity, and pydefect 0.10.1 for the correction", "known_error": "Twenty-four acceptors' levels were 0.26 eV from measured ones on average, and mostly too deep; formation energies were 0.5 eV off for Schottky and Frenkel pairs, nearly all in halides, and a like calculation of neutral oxygen vacancies was 0.8 eV off."}, "notes": ["Charges from +1 to −1 were calculated, in a supercell of 48 atoms whose images lie 10.7 Å apart. There, at one mean-value k-point, away from Γ, VASP relaxed ten defect structures with PBEsol, and then, with r²SCAN+rVV10, the best at each charge that the defect held. A relaxation stops, often at its first step in the second functional, once it is predicted to gain under 4 meV more in the first or 8 meV in the second, and that gain is counted. One that runs out of steps may have up to 50 meV left. The size correction (after Kumagai and Oba) uses a static permittivity of 10.7 to 14.6 by axis.", "N₂ is taken as no richer than at 1000 K and 1 bar, and all else is at 0 K.", "The remaining notes are on the crystal's structure and ground state.", "r²SCAN+rVV10 puts Cu's and Ag's filled d levels too high, so such a compound's gap is typically 0.6 to 1.1 eV too narrow, and can close."], "caution": "Some of these results are doubtful; see the notes after them.", "structure": {"cell": {"a": 12.639, "b": 5.698, "c": 6.149, "beta": 118.61}, "sites": [["Ag", "2a", 0, 0, 0], ["Ag", "4c", 0.2191, 0.3434, 0.2694], ["Sb", "2b", 0, 0.4438, 0.5], ["Se", "4c", 0.1435, 0.169, 0.8354], ["S", "4c", 0.1099, 0.6717, 0.3511]], "relaxed_in": "r²SCAN+rVV10", "starting_structure": "a calculated one from the Open Quantum Materials Database"}, "values": {"host_band_gap_eV": 1.08, "stable_charges": [0, -1], "transition_levels": [{"charges": "0/-1", "above_valence_band_eV": 0.57, "below_conduction_band_eV": 0.51}], "formation_energy_with_fermi_level_at_valence_band_top_eV": {"+1": 4.39, "0": 3.75, "-1": 4.32}, "formation_energy_with_fermi_level_in_mid_gap_eV": 3.75, "growth_for_these_energies": {"favours_the_defect": "most", "chemical_potentials_from_elements_at_0_K_eV": {"N": -1.03, "Se": -0.05}, "in_equilibrium_with": ["the phases into which the crystal would decompose, in its place", "N₂ gas at 1000 K and 1 bar", "solid AgSe₂ (structure by analogy)", "solid Ag₂Se from the Materials Project"]}, "unpaired_electrons": {"0": 1, "-1": 0}}, "ground_state": {"method": "r²SCAN+rVV10", "program": "our DFT code", "energy_above_hull_meV_per_atom": 42, "magnetic_order": "none"}, "notes_on_the_results": {"notes": ["Aligned by the mean electrostatic potential, HSE06's valence-band top lies 0.38 eV below r²SCAN+rVV10's, and its conduction-band bottom 0.17 eV above r²SCAN+rVV10's, whose gap is 0.53 eV with the supercell's settings. These values leave out spin–orbit coupling, which hardly changes the ground state's gap. Unless it is said below, a deep level stays put while those edges move, so its depth changes by that edge's shift.", "At a charge of −1, it has 1 Sb at 1.95 Å and 3 Ag at 2.17 to 2.25 Å, where Se had 1 Sb at 2.53 Å and 3 Ag at 2.57 to 2.82 Å, and lies 0.4 Å off the site, and one Ag atom has moved 1.0 Å towards the defect's site. At a charge of 0, with one unpaired electron and 57% of the atoms' spin on one N and two Ag, it has 1 Sb at 1.98 Å and 3 Ag at 2.13 to 2.23 Å, where Se had 1 Sb at 2.53 Å and 3 Ag at 2.57 to 2.82 Å, and lies 0.6 Å off the site, and one Ag atom has moved 1.2 Å towards the defect's site.", "These energies put the crystal 42 meV per atom above its competing phases of other formulas, so it is taken as level with them, which narrows the chemical potentials' range or fixes them.", "The following capture's numbers are only for information, and aren't settled, since its level may in truth be shallow. At a charge of −1 the defect can capture a hole from the valence-band top, which frees 0.58 eV. The atoms then move, by 8.1 amu^½ Å in mass-weighted distance, and give 0.17 eV to phonons, so the emission peaks at 0.40 eV. Of that relaxation, 0.04 eV is the correction for the cell's size, mostly for the ions' polarisation beyond it. The motion and its forces are only those within the cell. By the forces that set off that motion, the phonons' mean energy is 28 meV, and so the Huang–Rhys factor is 6.1. That makes the band 0.16 eV wide at half its height in the cold, and 0.23 eV at 300 K. The two states' parabolas cross 0.24 eV up, which is the classical barrier to capture without light. Any error in HSE06's gap passes into these energies.", "At a charge of +1 at least one starting structure didn't settle, or rearranged the whole cell, and is left out.", "These further numbers aren't settled. At a charge of 0 the search for a trapped hole found one that is bound by 0.46 eV, but only 20% of it lies on its leading atom. The distortion that traps the hole costs 0.21 eV, so that its light would peak at 0.42 eV.", "At a charge of +1, where it isn't stable, the last carriers may be the band's own, which only so small a cell holds near the defect. The depth of the level (0/−1) is nearly all the valence-band top's move to HSE06's and the size correction, so it may in truth be shallow. Only the nearest neighbours are listed, so longer bonds may be left out.", "The remaining notes are on the crystal's structure and ground state.", "The crystal's relaxation moved far from the starting structure."]}, "run_times": {"this_property": ["Our DFT code, r²SCAN single point, 2 runs (8 atoms): 22 s (200 k-points) and 46 s (48 k-points) on 4 vCPUs.", "Our DFT code, r²SCAN single point with band energies (8 atoms, 120 k-points, bands at 172 k-points): 19 s on 16 vCPUs (AMD EPYC).", "Our DFT code, r²SCAN single point with band energies (8 atoms, 120 k-points, bands at 5 k-points): 25 s on 4 vCPUs (AMD EPYC).", "Our DFT code, HSE06 single point with band energies (8 atoms, 75 k-points, bands at 2 k-points): 96 s on 16 vCPUs (AMD EPYC).", "Our DFT code, r²SCAN single point with band energies (8 atoms, 5×5×5 k-mesh, bands at 4 k-points): 16 s on 4 vCPUs (AMD EPYC).", "Our DFT code, r²SCAN DFPT Γ-point phonons, permittivity and Born charges with their ground state (8 atoms, 200 k-points, further k-points of its own for the field's response): 2.3 min on 16 vCPUs (AMD EPYC).", "pydefect, finite-size charge corrections, 13 runs: 3 to 4 s each on 4 vCPUs (AMD EPYC), summing to 43 s.", "Its runs, timed or not, include those on the perfect crystal, and any on an element, but not those behind its hull of competing phases."]}}